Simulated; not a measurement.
{"formula": "Ba4Ag3Ge20", "space_group": "Pm-3n", "property": "the elastic constants, and the bulk, shear and Young's moduli, in a hybrid", "method": {"name": "small strains in a hybrid, starting from the crystal as relaxed in B3LYP", "program": "dft", "run_in": "B3LYP", "as_run": ["The DFT code strained the relaxed crystal in B3LYP. Its stresses are corrected for a coarse k-mesh by runs of r²SCAN. r²SCAN has next to no gap there, so that correction is rough. With unscreened exchange a metal's shear constants may be further off. In our tests of HSE06 on six metals, a third fewer k-points along each axis of the coarse mesh moved the bulk modulus by up to 1% and the shear modulus by up to 17%."], "by_quantity": ["elastic constant C₁₁, elastic constant C₁₂, elastic constant C₁₃, elastic constant C₃₃, elastic constant C₄₄, elastic constant C₆₆, isotropic Poisson's ratio, isotropic shear modulus, isotropic Young's modulus: B3LYP; perhaps far from converged in the k-mesh"], "in_general": "The crystal is strained slightly along each independent direction, in the hybrid that relaxed it and its own magnetic order. Each cell's atoms are relaxed on a coarse k-mesh, and r²SCAN's change of stress on a fine one corrects for that, except in a magnetic or correlated insulator, or where a strain nearly closes r²SCAN's gap. The moduli are Hill's means at 0 K. The DFT code relaxes the crystal and each strained cell's atoms, and gives the stresses. Our own scripts combine them and fit the constants.", "caveats": ["A hybrid's shear constants of a metal may be far from converged on this k-mesh, and any instability may be the mesh's. In one test in PBE0, C₁₁ − C₁₂ ran from −29 to +86 GPa over five meshes.", "Those differ slightly, which adds to the error of any difference between the runs, and can by itself fail a check."]}, "caution": "Some of these results are doubtful; see the notes after them.", "values": {"bulk_modulus_in_GPa": 50, "shear_modulus_in_GPa": 17, "Young's_modulus_in_GPa": 47}, "structure": {"cell": {"a": 11.112}, "sites": [["Ba", "2a", 0, 0, 0], ["Ba", "6c", 0.25, 0, 0.5], ["Ag", "6d", 0.25, 0.5, 0], ["Ge", "16i", 0.1832, 0.1832, 0.1832], ["Ge", "24k", 0, 0.1147, 0.3057]], "relaxed_in": "B3LYP", "starting_structure": "a calculated one from the Materials Project"}, "notes_on_the_results": {"notes": ["The DFT code strained the relaxed crystal in B3LYP. Its stresses are corrected for a coarse k-mesh by runs of r²SCAN. r²SCAN has next to no gap there, so that correction is rough. With unscreened exchange a metal's shear constants may be further off. In our tests of HSE06 on six metals, a third fewer k-points along each axis of the coarse mesh moved the bulk modulus by up to 1% and the shear modulus by up to 17%.", "Elastic constants in GPa (atoms relaxed under strains of about 2%): C₁₁ = 68.3, C₁₂ = 40.4, C₄₄ = 19.9.", "A polycrystal, by Hill's mean: bulk modulus 49.7 GPa, shear modulus 17.3 GPa, Young's modulus 46.5 GPa, Poisson's ratio 0.34.", "A strain moves atoms by up to 0.22 Å, so a constant may depend on the strain's size.", "Held at B3LYP's lattice and not its own, and with its atoms relaxed, r²SCAN gives a bulk modulus of 43.7 GPa and a shear modulus of 22.5 GPa."]}, "run_times": {"this_calculation": ["r²SCAN relaxation in a fixed cell for the elastic constants, 3 runs (54 atoms, 6×6×6 k-mesh): from 4.3 min (3 steps) to 46 min (9 steps) on 16 vCPUs (AMD EPYC), summing to 92 min.", "B3LYP relaxation in a fixed cell for the elastic constants (54 atoms, 4 k-points, 9 steps): 40 min on 32 vCPUs (AMD EPYC).", "B3LYP relaxation in a fixed cell for the elastic constants (54 atoms, 4 k-points, 5 steps): 63 s on 32 vCPUs (AMD EPYC).", "r²SCAN single point for the elastic constants, 2 runs (54 atoms, 4 k-points): 42 to 45 s each on 4 vCPUs (AMD EPYC).", "r²SCAN single point for the elastic constants, 2 runs (54 atoms, 6×6×6 k-mesh): 12 to 13 min each on 16 vCPUs (Intel Xeon).", "Together these used 53 vCPU-hours."]}}